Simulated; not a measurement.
{"formula": "CsKMg2P2", "space_group": "P4mm", "property": "relaxed structure and formation energy", "method": {"name": "r²SCAN+rVV10", "program": "dft"}, "notes": ["A learned potential took the relaxation's first steps, and DFT finished it. No distortion of lower symmetry was looked for, except any that an order of spins or orbitals brings, so the crystal may be unstable against one.", "The hull is built from a list of measured and predicted phases of these elements, in the same method. Most of those were relaxed by a learned potential and then loosely by DFT, which in a few left the potential's cell as it was.", "A label such as P1 counts that element's sites, in the structure's order.", "The formation energy is relative to bcc Cs, bcc K, hcp Mg and black P (measured enthalpies usually start from red P or else from white P, which lies higher).", "Our list of phases has no other structure of this formula, so none was compared.", "The gap in r²SCAN+rVV10 is typically 20 to 30% too narrow, by our tests."], "structure": {"cell": {"a": 4.46, "c": 8.117}, "sites": [["Cs", "1a", 0, 0, 0], ["K", "1b", 0.5, 0.5, 0.2922], ["Mg", "2c", 0.5, 0, 0.6261], ["P", "1a", 0, 0, 0.4525], ["P", "1b", 0.5, 0.5, 0.7949]], "relaxed_in": "r²SCAN+rVV10", "before_relaxation": {"source": "a calculated one from the Open Quantum Materials Database", "space_group": "P4mm", "cell": {"a": 4.489, "c": 8.342}, "sites": [["Cs", "1a", 0, 0, 0], ["K", "1b", 0.5, 0.5, 0.3096], ["Mg", "2c", 0.5, 0, 0.6336], ["P", "1a", 0, 0, 0.4613], ["P", "1b", 0.5, 0.5, 0.7998]]}}, "values": {"formation_energy_eV_per_atom": -0.799, "energy_above_hull_meV_per_atom": 16, "cohesive_energy_eV_per_atom": 2.87, "band_gap_eV": 1.99, "gap_is_direct": false, "least_direct_gap_eV": 2.07, "density_g_per_cm3": 2.91, "volume_Å3_per_atom": 26.91, "magnetic_order": "none", "dimensions_of_bonding": 3, "is_polar": true, "nearest_neighbours_Å": {"Mg–P": 2.62, "K–P": 3.41, "Cs–P": 3.57}, "neighbours": {"Cs": "5 P (4 at 3.57 and 1 at 3.67 Å) [distorted CsP₅ square pyramid]", "K": "6 P (4 at 3.41, 1 at 4.04 and 1 at 4.08 Å), 4 Mg at 3.51 Å and 4 Cs at 3.95 Å", "Mg": "4 P (2 at 2.62 and 2 at 2.64 Å) [MgP₄ tetrahedron, angles 106 to 117°]", "P1": "4 Mg at 2.64 Å, 4 K at 3.41 Å and 1 Cs at 3.67 Å", "P2": "4 Mg at 2.62 Å, 4 Cs at 3.57 Å and 2 K at 4.04 and 4.08 Å"}, "shortest_distances_of_other_pairs_Å": {"Mg–Mg": 3.15, "Cs–Mg": 3.77}, "lowest_mixture_of_other_formulas": [{"formula": "CsMgP", "space_group": "P4/nmm", "share_of_atoms": 0.5, "formation_energy_eV_per_atom": -0.815, "structure_is_by_analogy": true}, {"formula": "KMgP", "space_group": "P4/nmm", "share_of_atoms": 0.5, "formation_energy_eV_per_atom": -0.816, "structure_is_from": "the Materials Project"}], "energy_above_that_mixture_meV_per_atom": 16}, "notes_on_the_results": {"notes": ["Through its 4 P, Mg shares edges with 4 Mg, and corners with 4 Mg (Mg–P–Mg 115 to 117°). That count leaves out Cs and K.", "No moments survive from a start with parallel spins.", "The band gap is indirect, from Z to Γ. The least direct gap lies at Γ."], "on_the_method": {"known_error": "On compounds with a large volume per atom in our tests, it missed measured formation enthalpies by 0.06 eV per atom and volumes by 1.7% on average. Its competing phases and elements may have used any of our builds. Put on one zero, their energies agreed within 0.13 meV per atom in nine of ten, but about one magnetic run in fifty ended in another state."}}, "run_times": {"relaxation_and_ground_state": ["The learned potential PET-MAD, first guess at the structure, which DFT may not use (6 atoms): 10 s on 4 vCPUs (AMD EPYC).", "r²SCAN+rVV10 single point, 2 runs (6 atoms): 8 s (75 k-points, spin-polarised) and 11 s (216 k-points) on 4 vCPUs (Intel Xeon).", "r²SCAN+rVV10 relaxation (6 atoms, 75 k-points, 5 steps): 14 s on 4 vCPUs (Intel Xeon).", "r²SCAN+rVV10 single point with band energies, 4 runs (6 atoms, 75 k-points): from 5 s (bands at 9 k-points) to 10 s (bands at 80 k-points) on 4 vCPUs (Intel Xeon), summing to 28 s.", "Together these used 4.7 vCPU-minutes."]}}